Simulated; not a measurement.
{"formula": "BaSr4Au2O8", "space_group": "I4/mmm", "property": "spin–orbit splittings at the band edges", "method": {"name": "r²SCAN with spin–orbit coupling", "program": "dft", "known_error": "In our tests on 11 semiconductors with no atom heavier than tellurium, r²SCAN's split-off energies were typically 5% under the measured ones (in Carrier and Wei, arXiv:cond-mat/0403409), while its gaps are usually too narrow, and its spin splittings have had only one test against measurement (Sakano et al., arXiv:1205.3005)."}, "notes": ["The bands, and so the gap, were made self-consistent with spin–orbit coupling, with no atom moved.", "The crystal has an inversion, which with time reversal keeps every level twofold, so no band's spins are split.", "Coordinates of k are in the reciprocal axes of the conventional cell.", "The remaining notes are on the crystal's structure and ground state.", "In our tests on compounds of Rh, Ir, Pd, Pt or Au with oxygen or a halogen, the gap in r²SCAN was typically 30 to 50% narrower than HSE06's, which may itself be too wide."], "structure": {"cell": {"a": 8.434, "c": 6.584}, "sites": [["Ba", "2a", 0, 0, 0], ["Sr", "8h", 0.2784, 0.2784, 0], ["Au", "4d", 0, 0.5, 0.25], ["O", "16n", 0, 0.2603, 0.2432]], "relaxed_in": "r²SCAN", "starting_structure": "a calculated one, made by putting other elements into a structure from the Materials Project or the Crystallography Open Database and relaxing it with the learned potential PET-OMat"}, "values": {"r²SCAN_gap_without_the_coupling_eV": 1.79, "r²SCAN_gap_with_the_coupling_eV": 1.75, "valence_top_at": "zone-boundary point k = (1, 0, 0)", "conduction_bottom_at": "zone-boundary point k = (1, 0, 0)", "valence_spin_splitting_meV": 0, "valence_spin_splitting_coefficient_α_eV_Å": 0, "conduction_spin_splitting_meV": 0, "conduction_spin_splitting_coefficient_α_eV_Å": 0}, "ground_state": {"method": "r²SCAN", "program": "dft", "energy_above_hull_meV_per_atom": 0, "magnetic_order": "none"}, "notes_on_the_results": {"notes": ["Without the coupling, neither edge is a threefold level that lies clear of the other bands, so no split-off energy is given."]}, "run_times": {"this_property": ["r²SCAN+SOC single point with band energies (15 atoms, 45 k-points, with a search for the band edges over many further k-points): 18 s on 16 vCPUs (AMD EPYC)."]}}